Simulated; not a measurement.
{"formula": "V4Mo4Cr", "space_group": "I4/mmm", "property": "electric field gradients and quadrupole couplings", "method": {"name": "r²SCAN", "program": "dft", "known_error": "In our tests on 74 crystals, none a known magnet or with a U, 83 quadrupole couplings lay typically 10% from the measured ones, but small ones can be far off, and in four salts with nearly degenerate d orbitals Fe's Mössbauer splittings were mostly 1.6 to 3 times too large."}, "notes": ["The gradients are for atoms at rest. Vzz is the tensor's principal value of largest size. A coupling is the size of eQVzz/h, for the isotope's tabulated quadrupole moment Q (Stone, IAEA, INDC(NDS)-0833, 2021).", "The gradients are those of the magnetic state, whose order, uneven filling of the orbitals or slight distortion can give a site a gradient or an asymmetry that the structure's symmetry forbids. Where it makes a site's atoms differ, the largest is given. An NQR line leaves out the hyperfine field of that order, which would split it.", "The remaining notes are on the crystal's structure and ground state.", "r²SCAN puts the magnetic metals Cr, Fe and Co too low in energy beside many of their compounds, so one that has been made can seem unstable, most of all where that element is among its competing phases.", "r²SCAN can give a metal moments that are too large, or that the real one lacks, and can choose the wrong order."], "caution": "Some of these results are doubtful; see the notes after them.", "structure": {"cell": {"a": 9.123, "c": 3.055}, "sites": [["V", "8h", 0.3368, 0.3368, 0], ["Mo", "8i", 0.3279, 0, 0], ["Cr", "2a", 0, 0, 0]], "relaxed_in": "r²SCAN", "starting_structure": "a calculated one from the Alexandria database"}, "values": {"sites": {"V": {"Vzz_1e21_V_per_m2": -0.05, "asymmetry": 0.67, "Vzz_axis": "along c", "isotope": "51V", "quadrupole_coupling_size_MHz": 0.067, "highest_NQR_line_MHz": 0.014}, "Mo": {"Vzz_1e21_V_per_m2": null}, "Cr": {"Vzz_1e21_V_per_m2": 0.98, "asymmetry": 0.0, "isotope": "53Cr", "quadrupole_coupling_size_MHz": 3.56, "highest_NQR_line_MHz": 1.78}}}, "ground_state": {"method": "r²SCAN", "program": "dft", "energy_above_hull_meV_per_atom": 46, "magnetic_order": "ferrimagnetic", "kind_of_order_is_decided_in_this_method": false}, "notes_on_the_results": {"notes": ["In 10²¹ V/m², Vzz comes out as +0.17 (asymmetry 0.82) at Mo. That isn't given as a value, since it changes much with the k-points.", "At V, a coarser mesh of k-points changes the gradient by 19%.", "By Löwdin's projections, V's d orbitals hold 3.91 electrons, and dxy + dx²−y² − (dxz + dyz)/2 − dz² is +0.01, with z along the axis of Vzz. These counts move charge from anions to cations, so they compare only between sites with like neighbours, and to about 0.03 electron. A positive imbalance makes Vzz more positive, but uneven p orbitals, which aren't counted, often outweigh it.", "At Cr, a coarser mesh of k-points may change the gradient by up to a quarter, or by 0.04 × 10²¹ V/m² where it is small.", "Where the asymmetry is near 1, Vzz's sign and axis say little.", "The remaining notes are on the crystal's structure and ground state.", "The magnetic order is undecided, since the lowest states are too close to rank with confidence."]}, "run_times": {"this_property": ["r²SCAN single point with electric field gradients, 2 runs (9 atoms, spin-polarised): 69 s (1,536 k-points) and 75 s (3,993 k-points) on 16 vCPUs (AMD EPYC).", "r²SCAN single point (9 atoms, 1,280 k-points, spin-polarised): 59 s on 16 vCPUs (AMD EPYC).", "Together these used 54 vCPU-minutes."]}}